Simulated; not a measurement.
{"formula": "TlZnCrF6", "space_group": "P312", "property": "effective masses", "method": {"name": "r²SCAN+U without spin–orbit coupling or phonons, as the bare bands' conductivity masses, averaged over each edge's carriers at 300 K", "program": "The DFT code and BoltzTraP2 26.3.1"}, "notes": ["A carrier's mass is the harmonic mean over directions.", "The distance to the next band is the least at one k-point, among the states within 0.1 eV of the edge.", "A density-of-states mass is that of one band with both spins which would hold as many carriers.", "The moments are held in their order, which a real crystal may have lost at 300 K. Another order, even of nearly the same energy, can halve or double a heavy mass.", "These masses can depend strongly on the U, and with the same U two codes differed by a quarter in one of our tests. Real carriers in such a crystal may hop as small polarons, which are left out.", "Coordinates of k are in the reciprocal axes of the conventional cell.", "The remaining notes are on the crystal's structure and ground state.", "In our tests on five chlorides and bromides, the gap in r²SCAN with a U was up to 1.5 eV too narrow. We have tested no fluoride, whose gap may be several eV too narrow.", "r²SCAN+U can choose the wrong magnetic order, or give one to a crystal that really has none."], "caution": "Some of these results are doubtful; see the notes after them.", "structure": {"cell": {"a": 5.283, "c": 6.056}, "sites": [["Tl", "1a", 0, 0, 0], ["Zn", "1d", "1/3", "2/3", 0.5], ["Cr", "1f", "2/3", "1/3", 0.5], ["F", "6l", 0.3824, 0.0167, 0.3232]], "relaxed_in": "r²SCAN+U (U = 1 eV on Cr)", "starting_structure": "a calculated one from the Alexandria database"}, "values": {"electron_mass_mₑ": 2.5, "electron_masses_by_direction_mₑ": {"in the ab plane": 2.8, "along c": 2.1}, "electron_density_of_states_mass_mₑ": 2.4, "effective_density_of_conduction_states_at_300_K_per_cm3": 9.1e+19, "conduction_bottom_at": "near k = (0.33, 0.33, 0.33)", "distance_to_the_next_conduction_band_of_its_spin_eV": 0.29, "distance_to_the_conduction_bottom_of_the_other_spin_eV": 0.93, "hole_mass_mₑ": 3.7, "hole_masses_by_direction_mₑ": {"in the ab plane": 4.7, "along c": 2.6}, "hole_density_of_states_mass_mₑ": 3.5, "effective_density_of_valence_states_at_300_K_per_cm3": 1.7e+20, "valence_top_at": "near k = (0.67, −0.33, 0.21)", "distance_to_the_next_valence_band_of_its_spin_eV": 0.19, "distance_to_the_valence_top_of_the_other_spin_eV": 0.68}, "ground_state": {"method": "r²SCAN+U", "program": "dft", "energy_above_hull_meV_per_atom": 20, "magnetic_order": "ferromagnetic", "kind_of_order_is_decided_in_this_method": false}, "notes_on_the_results": {"notes": ["The remaining notes are on the crystal's structure and ground state.", "The magnetic order is undecided, since the lowest states are too close to rank with confidence.", "The gap depends on the order: in r²SCAN+U and on the same k-points, another state, with opposed spins and no net moment, has a gap that is 0.27 eV wider."], "on_the_method": {"known_error": "We have no test on magnets or on bands as narrow as its holes', whose masses depend strongly on the functional and the U, and whose real carriers often hop as small polarons."}}, "run_times": {"this_property": ["r²SCAN+U single point with band energies, 4 runs (9 atoms, 288 k-points, spin-polarised): from 15 s (bands at 55 k-points) to 62 s (bands at 320 k-points) on 16 vCPUs (Intel Xeon), summing to 2.0 min.", "r²SCAN+U single point with band energies (9 atoms, 288 k-points, bands at 1 k-point, spin-polarised): 28 s on 4 vCPUs (Intel Xeon).", "BoltzTraP2, band interpolation and Boltzmann transport (9 atoms, 5 bands, 215 irreducible k-points): 6 s on 4 vCPUs (Intel Xeon).", "Together these used 35 vCPU-minutes."]}}